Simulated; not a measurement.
{"formula": "Zr5Rh4Pd", "space_group": "P4/mmm", "property": "optical response and colour of a metal", "method": {"name": "r²SCAN", "program": "dft", "known_error": "In our tests on 21 metals, its reflectance near 633 nm missed the measured one by 4 percentage points in the median, but by 19 to 28 in copper, TiN and AuAl₂, and in an earlier test by 38 in VN."}, "notes": ["The spectrum is that of independent particles, without local fields or spin–orbit coupling. The free electrons' damping isn't calculated, but taken as 0.1 eV. The transitions between bands are smeared by 0.1 eV, and their lifetimes, which would smooth peaks and dips, are left out.", "A reflectance is a flat surface's at normal incidence, and the colour is that of its mirror reflection in daylight. They and ε are means over polarisations. The film is free-standing and has that mean ε, and the sunlight is AM1.5G. The sphere is far smaller than the wavelength, and a value for a range is a mean over photon energy. The dip is the lowest clear local minimum from 390 to 750 nm, and its place is only rough.", "The lowest plasmon is taken as the first energy at which ε₁ rises through zero with an ε₂ under 2, or under 5 if that zero is sharp. The strongest peak of energy loss can lie far higher. Over 8 eV ε₁ often grazes zero, so the plasmon can be many eV wide, and another zero could have counted. Its energy hasn't been tested against measurement."], "structure": {"cell": {"a": 3.283, "c": 16.562}, "sites": [["Zr", "1a", 0, 0, 0], ["Zr", "2g", 0, 0, 0.1972], ["Zr", "2g", 0, 0, 0.3946], ["Rh", "2h", 0.5, 0.5, 0.0974], ["Rh", "2h", 0.5, 0.5, 0.2938], ["Pd", "1d", 0.5, 0.5, 0.5]], "relaxed_in": "r²SCAN", "starting_structure": "a calculated one from the Alexandria database"}, "values": {"unscreened_plasma_energy_of_free_electrons_eV": 5.7, "least_unscreened_plasma_energy_over_polarisations_eV": 3.82, "polarisation_of_plasmon_and_onset": "across c", "lowest_plasmon_eV": 11.37, "interband_onset_eV": null, "reflectance_percent": {"450 nm": 32, "550 nm": 41, "633 nm": 56, "650 nm": 59}, "permittivity_at_633_nm": {"ε1": -5.2, "ε2": 8.7}, "dip_in_reflectance": {"wavelength_nm": 490, "reflectance_percent": 30}, "interband_ε2": {"0.5 eV": 92, "0.75 eV": 43, "1 eV": 27, "1.25 eV": 19, "1.5 eV": 13, "2 eV": 8.2, "3 eV": 9.3, "5 eV": 12}, "plasmonic_quality_−ε1/ε2_at_633_nm": 0.6, "colour_CIELAB": {"L*": 71, "a*": 11, "b*": 13, "C*": 17}, "sunlight_absorbed_by_an_opaque_piece_percent": 37, "daylight_through_a_10_nm_film_percent": 48, "width_of_hyperbolic_range_eV": 0.0, "absorption_of_a_small_sphere_in_water_um2_per_um3": {"400 to 700 nm": 21, "700 to 1350 nm": 5.0}, "mean_interband_ε2_from_800_to_2500_nm": 33}, "ground_state": {"method": "r²SCAN", "program": "dft", "energy_above_hull_meV_per_atom": 77, "magnetic_order": "none"}, "notes_on_the_results": {"notes": ["The free electrons' plasma energy is 5.70 eV (6.4 across c and 3.8 along c). The plasmon is given for light polarised across c, where the crystal conducts best. That polarisation's ε₁ first rises through zero at 2.31 eV, but with an ε₂ of 7.2 that is too damped to count as a plasmon. The lowest zero that is sharp, or has little loss, is the plasmon at 11.37 eV.", "Up to 8 eV, the mean ε₂ of the transitions between bands has a local peak of 21 at 4.0 eV. For light polarised across c, the ε₂ of the transitions between bands is already over 1 at 0.3 eV, the lowest energy that is looked at, so no onset is given. A clear window, in which it stays under 1 just above the plasmon, is looked for only where the plasmon lies under 5 eV.", "At 633 nm, depending on the polarisation, it reflects 55% across c and 59% along c, a contrast of 4 points.", "Between 0.5 and 5 eV, a small sphere of it in water absorbs with its most prominent peak at 2.24 eV, where its cross-section for each volume is 30 μm² per μm³ and ε is −1.8 + 7.2i for the polarisation that absorbs most. By 5 eV that cross-section has risen further, to 43. The sphere's plasmon needs ε₁ near −3.5 and a small ε₂.", "From 4.14 eV to 4.22 eV, ε₁ is negative for one polarisation and positive for another. But to count as hyperbolic it has to be larger in size than ε₂ in both, and no such range is 0.05 eV wide. Within that stretch it comes nearest at 4.17 eV, where ε is −0.87 + 20i across c and 0.74 + 19i along c."]}, "run_times": {"this_property": ["r²SCAN single point with independent-particle optics (10 atoms, 507 k-points, 181 bands, k·p interpolation between the k-points): 4.0 min on 4 vCPUs (Intel Xeon)."]}}